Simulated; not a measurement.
{"formula": "Ba2AgTeO6", "space_group": "I4/m", "property": "orbital make-up of the electronic states", "method": {"name": "r²SCAN, with Löwdin's projections of the states", "program": "our DFT code", "known_error": "In our tests on 61 crystals, our DFT code and VASP agreed within 0.05 eV on a centre and 1 point on a share nine times in ten, but another choice of orbitals often changes a share by 10 to 60% of itself, and typically moves a centre by 0.1 eV, or by 0.3 for an early metal's d and 0.7 for a metal's p."}, "notes": ["Our DFT code projects the states on free atoms' orbitals, made orthogonal by Löwdin's method, and our own script averages over energy, so counts and shares are approximate.", "A shell's centre is the mean energy of the middle 80% of its filled states, over all its element's atoms, and its marks are the means around their 10% and 90% points. Its count includes its share of the bonds, so a formally empty shell has one too.", "What a shell has below the lowest energy that is counted, as in the 2s bands of N, O and F, is left out, so its count can be short.", "Energies are from the valence-band top, and states are counted down to −12 eV, or −17 for Ba 5p and Te 5s. A shell may have gaps between its marks, so its centre is a mean and needn't be a level. Weight in a distant band can pull a mark far out, and the centre too.", "The shares of the highest filled and the lowest empty state are means over any states that are degenerate with them. Those within 0.3 eV can differ, since a flatter band nearby can outweigh that state.", "The rest of the states lies in shells that aren't named, such as most elements' outer s, or in no orbital, as between the atoms. Most metals' empty p shells aren't projected on, so their neighbours' counts and shares take in part of that weight.", "The empty d shell of Ba is projected on for the shares, and not for the counts.", "The d shell of Ba is wide enough to take in part of the neighbours' states, so its weight in the filled states can be too high.", "These states are calculated without spin–orbit coupling, which would split Ba 5p and Te 5p.", "The remaining notes are on the crystal's structure and ground state.", "r²SCAN can choose the wrong magnetic order, or give one to a crystal that really has none."], "caution": "The crystal's structure or ground state is in some doubt; see the notes after the results.", "values": {"filled_shells": {"Ag 4d": {"electrons_per_atom": 9.4, "centre_eV": -3.03, "lower_mark_eV": -4.8, "upper_mark_eV": -0.8}, "Ba 5p": {"electrons_per_atom": 5.9, "centre_eV": -10.71, "lower_mark_eV": -11.0, "upper_mark_eV": -9.7}, "Te 5s": {"electrons_per_atom": 0.7, "centre_eV": -9.36, "lower_mark_eV": -10.4, "upper_mark_eV": -7.0}, "Te 5p": {"electrons_per_atom": 1.2, "centre_eV": -5.38, "lower_mark_eV": -6.2, "upper_mark_eV": -2.7}, "O 2p": {"electrons_per_atom": 5.2, "centre_eV": -2.25, "lower_mark_eV": -5.9, "upper_mark_eV": -0.6}}, "shares_within_0.3_eV_of_the_valence_band_top_percent": {"O 2p": 63, "Ag 4d": 30, "Te 5p": 1, "Ba 5d": 1, "the rest": 4}, "shares_within_0.3_eV_of_the_conduction_band_bottom_percent": {"O 2p": 51, "Ag 4d": 40, "Te 5p": 2, "Te 5s": 1, "Ba 5d": 1, "the rest": 5}, "shares_of_the_highest_filled_state_percent": {"O 2p": 59, "Ag 4d": 34, "Te 5p": 1, "Ba 5d": 1, "the rest": 5}, "shares_of_the_lowest_empty_state_percent": {"O 2p": 52, "Ag 4d": 38, "Te 5s": 2, "Te 5p": 2, "Ba 5d": 1, "the rest": 5}}, "structure": {"cell": {"a": 5.741, "c": 8.952}, "sites": [["Ag", "2a", 0, 0, 0], ["Ba", "4d", 0, 0.5, 0.25], ["Te", "2b", 0, 0, 0.5], ["O", "4e", 0, 0, 0.2858], ["O", "8h", 0.2197, 0.3081, 0]], "relaxed_in": "r²SCAN", "starting_structure": "a calculated one, made by putting other elements into a structure from the Materials Project or the Crystallography Open Database and relaxing it with the learned potential PET-OMat"}, "ground_state": {"method": "r²SCAN", "program": "our DFT code", "energy_above_hull_meV_per_atom": 0, "magnetic_order": "antiferromagnetic"}, "notes_on_the_results": {"notes": ["The highest energy at which Ba 5p holds most of the states is −10.45 eV, and the next band begins 0.65 eV above that.", "The remaining notes are on the crystal's structure and ground state.", "Without a U, the gap in r²SCAN of a compound with moments on an open d shell can be several times too narrow."]}, "run_times": {"this_property": ["Our DFT code, r²SCAN single point with density of states, 2 runs (20 atoms, 108 k-points, 726-point k-mesh for the density of states, spin-polarised): 2.5 min each on 16 vCPUs (AMD EPYC).", "Of these, the runs added for the analysis of the shells (methods run: r²SCAN) used 40 vCPU-minutes.", "Of these, the runs added for the analysis of the band edges (methods run: r²SCAN) used 41 vCPU-minutes.", "A calculation may also rest on runs that weren't added for it."]}}